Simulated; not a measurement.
{"formula": "V3Ni2Rh3", "space_group": "Pmmm", "property": "relaxed structure and formation energy", "method": {"name": "r²SCAN", "program": "dft", "known_error": "On magnetic metals in our tests, it missed measured formation enthalpies by 0.08 eV per atom and volumes by 2% on average. Its competing phases and elements may have used any of our builds. Put on one zero, their energies agreed within 0.13 meV per atom in nine of ten, but about one magnetic run in fifty ended in another state."}, "notes": ["A learned potential took the relaxation's first steps, and DFT finished it. No distortion of lower symmetry was looked for, except any that an order of spins or orbitals brings, so the crystal may be unstable against one.", "The hull is built from a list of measured and predicted phases of these elements, in the same method. Most of those were relaxed by a learned potential and then loosely by DFT, which in a few left the potential's cell as it was.", "In our tests the cohesive energies of 22 transition metals missed by 0.4 eV per atom on average, and a compound carries its elements' errors in proportion.", "The states at the Fermi level are averaged over about 0.1 eV.", "A label such as V1 counts that element's sites, in the structure's order.", "The formation energy is relative to bcc V, ferromagnetic fcc Ni and fcc Rh.", "Our list of phases has no other structure of this formula, so none was compared."], "caution": "Some of these results are doubtful; see the notes after them.", "structure": {"cell": {"a": 3.733, "b": 3.754, "c": 7.182}, "sites": [["V", "1a", 0, 0, 0], ["V", "2s", 0.5, 0, 0.2521], ["Ni", "2r", 0, 0.5, 0.2511], ["Rh", "1c", 0, 0, 0.5], ["Rh", "1f", 0.5, 0.5, 0], ["Rh", "1h", 0.5, 0.5, 0.5]], "relaxed_in": "r²SCAN", "before_relaxation": {"source": "a calculated one from the Alexandria database", "space_group": "Pmmm", "cell": {"a": 3.776, "b": 3.783, "c": 7.264}, "sites": [["V", "1a", 0, 0, 0], ["V", "2s", 0.5, 0, 0.2518], ["Ni", "2r", 0, 0.5, 0.2503], ["Rh", "1c", 0, 0, 0.5], ["Rh", "1f", 0.5, 0.5, 0], ["Rh", "1h", 0.5, 0.5, 0.5]]}}, "values": {"formation_energy_eV_per_atom": -0.317, "energy_above_hull_meV_per_atom": 49, "cohesive_energy_eV_per_atom": 5.27, "band_gap_eV": 0.0, "states_at_fermi_level_per_eV_per_atom": 0.75, "unenhanced_sommerfeld_coefficient_mJ_per_K2_per_mol_of_atoms": 1.77, "density_g_per_cm3": 9.55, "volume_Å3_per_atom": 12.58, "magnetic_order": "antiferromagnetic", "kind_of_order_is_decided_in_this_method": true, "net_moment_μB_per_formula_unit": 0.0, "dimensions_of_bonding": 3, "is_polar": false, "nearest_neighbours_Å": {"Ni–Rh": 2.58, "V–Rh": 2.58, "V–V": 2.6}, "neighbours": {"V1": "4 V at 2.60 Å, 4 Ni at 2.60 Å and 4 Rh at 2.65 Å [cuboctahedron]", "V2": "6 Rh (2 at 2.58, 2 at 2.59 and 2 at 2.61 Å), 2 V at 2.60 Å and 4 Ni at 2.65 Å [cuboctahedron]", "Ni": "6 Rh (2 at 2.58, 2 at 2.59 and 2 at 2.60 Å) and 6 V (2 at 2.60 and 4 at 2.65 Å) [cuboctahedron]", "Rh1": "4 V at 2.58 Å, 4 Ni at 2.59 Å and 4 Rh at 2.65 Å [cuboctahedron]", "Rh2": "4 Ni at 2.60 Å and 8 V (4 at 2.61 and 4 at 2.65 Å) [cuboctahedron]", "Rh3": "4 Ni at 2.58 Å, 4 V at 2.59 Å and 4 Rh at 2.65 Å [cuboctahedron]"}, "shortest_distances_of_other_pairs_Å": {"Ni–Ni": 3.57}, "lowest_mixture_of_other_formulas": [{"formula": "VRh", "space_group": "Cmmm", "share_of_atoms": 0.5, "formation_energy_eV_per_atom": -0.442, "structure_is_from": "the Materials Project"}, {"formula": "VNi3", "space_group": "I4/mmm", "share_of_atoms": 0.333, "formation_energy_eV_per_atom": -0.223, "structure_is_from": "the Materials Project"}, {"formula": "VRh3", "space_group": "P6_3/mmc", "share_of_atoms": 0.167, "formation_energy_eV_per_atom": -0.424, "structure_is_from": "the Materials Project"}], "energy_above_that_mixture_meV_per_atom": 49}, "notes_on_the_results": {"notes": ["The VRh₃ in the mixture lies 9 meV per atom below a measured form, which is in space group Pm-3m (COD 1523066).", "DFT often gives a metal weak moments that the real one lacks, so this one's may not be real."]}, "run_times": {"relaxation_and_ground_state": ["The learned potential PET-OMat, first guess at the structure, which DFT may not use (8 atoms): 16 s on 4 vCPUs (AMD EPYC).", "r²SCAN single point, 19 runs (8 atoms): from 10 s (486 k-points, light settings) to 36 s (448 k-points, spin-polarised, light settings) on 4 vCPUs, summing to 7.0 min.", "r²SCAN single point, 8 runs (spin-polarised): from 14 s (16 atoms, 224 k-points, light settings) to 42 s (16 atoms, 450 k-points) on 16 vCPUs (AMD EPYC), summing to 2.9 min.", "r²SCAN relaxation (8 atoms, 392 k-points, 6 steps): 8 s on 16 vCPUs (AMD EPYC).", "r²SCAN single point, 2 runs (16 atoms, spin-polarised, light settings): 48 s (224 k-points) and 52 s (243 k-points) on 16 vCPUs (AMD EPYC).", "r²SCAN single point with band energies (16 atoms, 450 k-points, bands at 222 k-points, spin-polarised): 58 s on 16 vCPUs (AMD EPYC).", "Together these used 2.0 vCPU-hours."]}}